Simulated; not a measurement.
{"material": "amorphous Nb₀.₉Er₀.₁O₁.₇₅N₀.₄₄ on 4H-SiC", "family": "amorphous insulators on GaN and silicon carbide", "design": {"channel": "4H-SiC", "host": "Nb", "guest": "Er", "share": 0.1, "nitrogen": 0.2}, "what": "one periodic stack of amorphous Nb₀.₉Er₀.₁O₁.₇₅N₀.₄₄ and 4H-SiC(0001), with two interfaces", "formula": "Er3Nb27C120H24N16O60Si120", "method": "Quenched from the melt with the learned potential PET-MAD, and partly relaxed in r²SCAN (our DFT code) with the channel's inner planes held. The barriers use this stack's line-up, HSE06 edges for the channel, and dielectric-dependent PBE0 edges for the vibrating glass. The channel is two mirrored halves, whose backs are capped with hydrogen and face each other across a gap.", "check_against_measurements": {"summary": "Barriers for holes were compared with 18 photoemission values from three groups, mostly of simple oxides on GaN. A change of insulator within one group's values was 0.63 eV off, against 1.03 eV for predicting no change, but among the metal oxides alone it was hardly better than predicting no change. Barriers for electrons failed the same check (1.6 eV off, no better than no change), and oxynitrides, the interface's own dipole and the other properties are unchecked.", "properties": {"barrier for holes": {"bar": "missed, with an error in a change of 0.63 eV, where 0.5 was allowed and predicting no change gives 1.03", "least_change_taken_as_resolved": "0.65 eV"}}, "failed": {"barrier for electrons": "an error in a change of 1.63 eV, against a bar of 0.50 and 1.60 for predicting no change"}}, "known_limit": "Against 12 measured cases on GaN and SiC, ten of this method's conduction edges were within about 0.8 eV, as often high as low. MgO's was about 3 eV too low, and that of an oxide of Al and Ti 1.5 eV too high. So a change in the barrier for electrons between insulators was no better than predicting none. Where our DFT code holds a lanthanide's 4f shell in the core, it uses pslibrary's PAW files with an added f projector. That projector was set by agreement with VASP, so a repeat in VASP isn't wholly independent.", "caveats": ["The learned potential treated Er as Y. DFT has Er with its 4f shell in the core, so the edges leave out any 4f levels.", "By our own rule, a cell is partly crystallised if its cations' strongest Bragg peak is over half a perfect crystal's. Glassy ones have 0.15 to 0.4 of it, and some lie between.", "The hybrid's gaps of these glasses can miss those of real films by about 2 eV either way. Silica's is 9.9 eV against a measured 8.9 (Afanas'ev and Stesmans, 2000), and MgO's barriers on GaN are 2.3 eV for holes and 0.1 for electrons, against a measured 1.2 and 2.8 (Supardan and colleagues, 2019)."], "quench_ps": 13.8, "partly_crystallised": false, "strongest_bragg_peak_of_the_cations": 0.286, "barriers_ev": {"electrons": -0.535, "holes": 1.209}, "r2scan_gap_at_one_k_point_ev": 1.426, "largest_force_left_ev_angstrom": 0.609, "structure_from_learned_potential": {"lattice_angstrom": [[9.228, 5.328, 0.0], [-9.228, 5.328, 0.0], [0.0, 0.0, 46.413]], "sites_fractional": [["Si", 0.0007, 0.5008, 0.5902], ["Si", 0.1688, 0.84, 0.5916], ["Si", 0.9985, 0.9999, 0.5906], ["Si", 0.1669, 0.3371, 0.59], ["Si", 0.3379, 0.6715, 0.5913], ["Si", 0.334, 0.1693, 0.5898], ["Si", 0.5007, 0.5011, 0.5904], ["Si", 0.6672, 0.8399, 0.5913], ["Si", 0.4989, 0.0031, 0.5909], ["Si", 0.6683, 0.3372, 0.5899], ["Si", 0.8357, 0.6671, 0.5923], ["Si", 0.8363, 0.1702, 0.5907], ["C", 0.1686, 0.6711, 0.5785], ["C", 0.3334, 0.0027, 0.5765], ["C", 0.1658, 0.1685, 0.5776], ["C", 0.3347, 0.5024, 0.5767], ["C", 0.5015, 0.8376, 0.5768], ["C", 0.5011, 0.3358, 0.5767], ["C", 0.6684, 0.6701, 0.5788], ["C", 0.8343, 0.0028, 0.5769], ["C", 0.6681, 0.1693, 0.5777], ["C", 0.8347, 0.5025, 0.5769], ["C", 0.0004, 0.8342, 0.5773], ["C", 0.001, 0.3352, 0.5763], ["Si", 0.1671, 0.6679, 0.5369], ["Si", 0.3331, 0.9999, 0.5362], ["Si", 0.1662, 0.1668, 0.5364], ["Si", 0.3335, 0.5005, 0.5363], ["Si", 0.5002, 0.834, 0.5364], ["Si", 0.5001, 0.3337, 0.5361], ["Si", 0.6672, 0.6675, 0.537], ["Si", 0.8333, 0.0003, 0.5363], ["Si", 0.6669, 0.1669, 0.5366], ["Si", 0.8337, 0.5008, 0.5363], ["Si", 0.9999, 0.8331, 0.5366], ["Si", 0.0, 0.3334, 0.536], ["C", 0.1667, 0.5, 0.5228], ["C", 0.3333, 0.8333, 0.5228], ["C", 0.1667, 1.0, 0.5228], ["C", 0.3333, 0.3333, 0.5228], ["C", 0.5, 0.6667, 0.5228], ["C", 0.5, 0.1667, 0.5228], ["C", 0.6667, 0.5, 0.5228], ["C", 0.8333, 0.8333, 0.5228], ["C", 0.6667, 1.0, 0.5228], ["C", 0.8333, 0.3333, 0.5228], ["C", 0.0, 0.6667, 0.5228], ["C", 0.0, 0.1667, 0.5228], ["Si", 0.1667, 0.5, 0.4819], ["Si", 0.3333, 0.8333, 0.4819], ["Si", 0.1667, 1.0, 0.4819], ["Si", 0.3333, 0.3333, 0.4819], ["Si", 0.5, 0.6667, 0.4819], ["Si", 0.5, 0.1667, 0.4819], ["Si", 0.6667, 0.5, 0.4819], ["Si", 0.8333, 0.8333, 0.4819], ["Si", 0.6667, 1.0, 0.4819], ["Si", 0.8333, 0.3333, 0.4819], ["Si", 0.0, 0.6667, 0.4819], ["Si", 0.0, 0.1667, 0.4819], ["C", 0.1667, 0.6667, 0.4684], ["C", 0.3333, 0.0, 0.4684], ["C", 0.1667, 0.1667, 0.4684], ["C", 0.3333, 0.5, 0.4684], ["C", 0.5, 0.8333, 0.4684], ["C", 0.5, 0.3333, 0.4684], ["C", 0.6667, 0.6667, 0.4684], ["C", 0.8333, 0.0, 0.4684], ["C", 0.6667, 0.1667, 0.4684], ["C", 0.8333, 0.5, 0.4684], ["C", 0.0, 0.8333, 0.4684], ["C", 0.0, 0.3333, 0.4684], ["Si", 0.1667, 0.6667, 0.4277], ["Si", 0.3333, 0.0, 0.4277], ["Si", 0.1667, 0.1667, 0.4277], ["Si", 0.3333, 0.5, 0.4277], ["Si", 0.5, 0.8333, 0.4277], ["Si", 0.5, 0.3333, 0.4277], ["Si", 0.6667, 0.6667, 0.4277], ["Si", 0.8333, 0.0, 0.4277], ["Si", 0.6667, 0.1667, 0.4277], ["Si", 0.8333, 0.5, 0.4277], ["Si", 0.0, 0.8333, 0.4277], ["Si", 0.0, 0.3333, 0.4277], ["C", 1.0, 0.5, 0.4143], ["C", 0.1667, 0.8333, 0.4143], ["C", 0.0, 0.0, 0.4143], ["C", 0.1667, 0.3333, 0.4143], ["C", 0.3333, 0.6667, 0.4143], ["C", 0.3333, 0.1667, 0.4143], ["C", 0.5, 0.5, 0.4143], ["C", 0.6667, 0.8333, 0.4143], ["C", 0.5, 1.0, 0.4143], ["C", 0.6667, 0.3333, 0.4143], ["C", 0.8333, 0.6667, 0.4143], ["C", 0.8333, 0.1667, 0.4143], ["Si", 1.0, 0.5, 0.3735], ["Si", 0.1667, 0.8333, 0.3735], ["Si", 0.0, 0.0, 0.3735], ["Si", 0.1667, 0.3333, 0.3735], ["Si", 0.3333, 0.6667, 0.3735], ["Si", 0.3333, 0.1667, 0.3735], ["Si", 0.5, 0.5, 0.3735], ["Si", 0.6667, 0.8333, 0.3735], ["Si", 0.5, 1.0, 0.3735], ["Si", 0.6667, 0.3333, 0.3735], ["Si", 0.8333, 0.6667, 0.3735], ["Si", 0.8333, 0.1667, 0.3735], ["C", 0.1667, 0.6667, 0.3599], ["C", 0.3333, 0.0, 0.3599], ["C", 0.1667, 0.1667, 0.3599], ["C", 0.3333, 0.5, 0.3599], ["C", 0.5, 0.8333, 0.3599], ["C", 0.5, 0.3333, 0.3599], ["C", 0.6667, 0.6667, 0.3599], ["C", 0.8333, 0.0, 0.3599], ["C", 0.6667, 0.1667, 0.3599], ["C", 0.8333, 0.5, 0.3599], ["C", 0.0, 0.8333, 0.3599], ["C", 0.0, 0.3333, 0.3599], ["H", 0.1667, 0.6667, 0.3368], ["H", 0.3333, 0.0, 0.3368], ["H", 0.1667, 0.1667, 0.3368], ["H", 0.3333, 0.5, 0.3368], ["H", 0.5, 0.8333, 0.3368], ["H", 0.5, 0.3333, 0.3368], ["H", 0.6667, 0.6667, 0.3368], ["H", 0.8333, 0.0, 0.3368], ["H", 0.6667, 0.1667, 0.3368], ["H", 0.8333, 0.5, 0.3368], ["H", 0.0, 0.8333, 0.3368], ["H", 0.0, 0.3333, 0.3368], ["Si", 0.001, 0.5047, 0.0015], ["Si", 0.1698, 0.8361, 0.9986], ["Si", 0.9972, 0.007, 0.9976], ["Si", 0.165, 0.3359, 0.001], ["Si", 0.3331, 0.6707, 0.0005], ["Si", 0.3319, 0.1637, 0.9992], ["Si", 0.4968, 0.4996, 0.0014], ["Si", 0.6627, 0.8313, 0.0015], ["Si", 0.5018, 0.0029, 0.0002], ["Si", 0.6689, 0.3329, 0.9997], ["Si", 0.8288, 0.6693, 0.9983], ["Si", 0.8291, 0.1648, 0.003], ["C", 0.167, 0.6705, 0.0143], ["C", 0.3332, 0.0003, 0.0135], ["C", 0.1665, 0.168, 0.0126], ["C", 0.3315, 0.5018, 0.0136], ["C", 0.4993, 0.8354, 0.0144], ["C", 0.4991, 0.3322, 0.0124], ["C", 0.6644, 0.6656, 0.0143], ["C", 0.8315, 0.998, 0.0141], ["C", 0.6652, 0.1679, 0.015], ["C", 0.8323, 0.5039, 0.0127], ["C", 0.9997, 0.8374, 0.0104], ["C", 0.9981, 0.3349, 0.0143], ["Si", 0.1671, 0.668, 0.0544], ["Si", 0.3332, 0.9998, 0.0541], ["Si", 0.1665, 0.1663, 0.0538], ["Si", 0.333, 0.5005, 0.0544], ["Si", 0.4998, 0.8339, 0.0545], ["Si", 0.4997, 0.3326, 0.0539], ["Si", 0.6666, 0.6664, 0.0545], ["Si", 0.8333, 0.9992, 0.0545], ["Si", 0.666, 0.1667, 0.0549], ["Si", 0.833, 0.501, 0.0539], ["Si", 1.0, 0.8343, 0.053], ["Si", 0.9999, 0.3339, 0.0547], ["C", 0.1667, 0.5, 0.0677], ["C", 0.3333, 0.8333, 0.0677], ["C", 0.1667, 1.0, 0.0677], ["C", 0.3333, 0.3333, 0.0677], ["C", 0.5, 0.6667, 0.0677], ["C", 0.5, 0.1667, 0.0677], ["C", 0.6667, 0.5, 0.0677], ["C", 0.8333, 0.8333, 0.0677], ["C", 0.6667, 1.0, 0.0677], ["C", 0.8333, 0.3333, 0.0677], ["C", 0.0, 0.6667, 0.0677], ["C", 0.0, 0.1667, 0.0677], ["Si", 0.1667, 0.5, 0.1085], ["Si", 0.3333, 0.8333, 0.1085], ["Si", 0.1667, 1.0, 0.1085], ["Si", 0.3333, 0.3333, 0.1085], ["Si", 0.5, 0.6667, 0.1085], ["Si", 0.5, 0.1667, 0.1085], ["Si", 0.6667, 0.5, 0.1085], ["Si", 0.8333, 0.8333, 0.1085], ["Si", 0.6667, 1.0, 0.1085], ["Si", 0.8333, 0.3333, 0.1085], ["Si", 0.0, 0.6667, 0.1085], ["Si", 0.0, 0.1667, 0.1085], ["C", 0.1667, 0.6667, 0.1221], ["C", 0.3333, 0.0, 0.1221], ["C", 0.1667, 0.1667, 0.1221], ["C", 0.3333, 0.5, 0.1221], ["C", 0.5, 0.8333, 0.1221], ["C", 0.5, 0.3333, 0.1221], ["C", 0.6667, 0.6667, 0.1221], ["C", 0.8333, 0.0, 0.1221], ["C", 0.6667, 0.1667, 0.1221], ["C", 0.8333, 0.5, 0.1221], ["C", 0.0, 0.8333, 0.1221], ["C", 0.0, 0.3333, 0.1221], ["Si", 0.1667, 0.6667, 0.1628], ["Si", 0.3333, 0.0, 0.1628], ["Si", 0.1667, 0.1667, 0.1628], ["Si", 0.3333, 0.5, 0.1628], ["Si", 0.5, 0.8333, 0.1628], ["Si", 0.5, 0.3333, 0.1628], ["Si", 0.6667, 0.6667, 0.1628], ["Si", 0.8333, 0.0, 0.1628], ["Si", 0.6667, 0.1667, 0.1628], ["Si", 0.8333, 0.5, 0.1628], ["Si", 0.0, 0.8333, 0.1628], ["Si", 0.0, 0.3333, 0.1628], ["C", 1.0, 0.5, 0.1762], ["C", 0.1667, 0.8333, 0.1762], ["C", 0.0, 0.0, 0.1762], ["C", 0.1667, 0.3333, 0.1762], ["C", 0.3333, 0.6667, 0.1762], ["C", 0.3333, 0.1667, 0.1762], ["C", 0.5, 0.5, 0.1762], ["C", 0.6667, 0.8333, 0.1762], ["C", 0.5, 1.0, 0.1762], ["C", 0.6667, 0.3333, 0.1762], ["C", 0.8333, 0.6667, 0.1762], ["C", 0.8333, 0.1667, 0.1762], ["Si", 1.0, 0.5, 0.217], ["Si", 0.1667, 0.8333, 0.217], ["Si", 0.0, 0.0, 0.217], ["Si", 0.1667, 0.3333, 0.217], ["Si", 0.3333, 0.6667, 0.217], ["Si", 0.3333, 0.1667, 0.217], ["Si", 0.5, 0.5, 0.217], ["Si", 0.6667, 0.8333, 0.217], ["Si", 0.5, 1.0, 0.217], ["Si", 0.6667, 0.3333, 0.217], ["Si", 0.8333, 0.6667, 0.217], ["Si", 0.8333, 0.1667, 0.217], ["C", 0.1667, 0.6667, 0.2306], ["C", 0.3333, 0.0, 0.2306], ["C", 0.1667, 0.1667, 0.2306], ["C", 0.3333, 0.5, 0.2306], ["C", 0.5, 0.8333, 0.2306], ["C", 0.5, 0.3333, 0.2306], ["C", 0.6667, 0.6667, 0.2306], ["C", 0.8333, 0.0, 0.2306], ["C", 0.6667, 0.1667, 0.2306], ["C", 0.8333, 0.5, 0.2306], ["C", 0.0, 0.8333, 0.2306], ["C", 0.0, 0.3333, 0.2306], ["H", 0.1667, 0.6667, 0.2536], ["H", 0.3333, 0.0, 0.2536], ["H", 0.1667, 0.1667, 0.2536], ["H", 0.3333, 0.5, 0.2536], ["H", 0.5, 0.8333, 0.2536], ["H", 0.5, 0.3333, 0.2536], ["H", 0.6667, 0.6667, 0.2536], ["H", 0.8333, 0.0, 0.2536], ["H", 0.6667, 0.1667, 0.2536], ["H", 0.8333, 0.5, 0.2536], ["H", 0.0, 0.8333, 0.2536], ["H", 0.0, 0.3333, 0.2536], ["N", 0.0714, 0.1888, 0.9037], ["Nb", 0.6873, 0.3926, 0.6651], ["N", 0.1971, 0.9238, 0.742], ["N", 0.6815, 0.7912, 0.7923], ["O", 0.172, 0.3522, 0.6259], ["N", 0.5321, 0.9096, 0.8353], ["O", 0.1499, 0.4796, 0.9185], ["Nb", 0.8255, 0.0084, 0.657], ["N", 0.4827, 0.0009, 0.6278], ["N", 0.0091, 0.8893, 0.8005], ["N", 0.8498, 0.6671, 0.6298], ["O", 0.8521, 0.1758, 0.6261], ["O", 0.3341, 0.0082, 0.8115], ["O", 0.9569, 0.5075, 0.8305], ["Nb", 0.4899, 0.8531, 0.6559], ["O", 0.8266, 0.9463, 0.8566], ["O", 0.4402, 0.6722, 0.6784], ["Nb", 0.6805, 0.1742, 0.9378], ["Nb", 0.2814, 0.3696, 0.7612], ["O", 0.3331, 0.2504, 0.7378], ["O", 0.326, 0.1413, 0.9638], ["N", 0.9916, 0.7511, 0.855], ["Nb", 0.508, 0.8348, 0.9382], ["O", 0.9866, 0.9868, 0.626], ["O", 0.4005, 0.8466, 0.7697], ["Er", 0.8965, 0.9629, 0.7663], ["O", 0.5915, 0.6564, 0.8448], ["O", 0.9688, 0.1871, 0.6738], ["O", 0.976, 0.6161, 0.7437], ["O", 0.4939, 0.5032, 0.9656], ["O", 0.1684, 0.865, 0.6274], ["O", 0.9909, 0.0399, 0.9625], ["O", 0.8276, 0.7732, 0.7369], ["O", 0.1683, 0.589, 0.8686], ["O", 0.1925, 0.9933, 0.9095], ["Nb", 0.9821, 0.3564, 0.6564], ["O", 0.5076, 0.3201, 0.8554], ["O", 0.0845, 0.3423, 0.8442], ["O", 0.0323, 0.6641, 0.9118], ["N", 0.5184, 0.17, 0.9133], ["Er", 0.0206, 0.9764, 0.8772], ["O", 0.702, 0.5266, 0.6958], ["O", 0.3308, 0.6471, 0.8234], ["O", 0.2029, 0.0349, 0.6784], ["Nb", 0.1317, 0.5044, 0.8182], ["Nb", 0.3309, 0.0176, 0.9339], ["O", 0.342, 0.4607, 0.8789], ["Nb", 0.631, 0.6246, 0.9387], ["Nb", 0.7204, 0.9354, 0.8239], ["O", 0.5166, 0.2196, 0.6755], ["Nb", 0.3723, 0.8495, 0.8079], ["O", 0.6561, 0.0023, 0.9184], ["O", 0.1631, 0.1791, 0.7831], ["N", 0.516, 0.0108, 0.9632], ["O", 0.4888, 0.4897, 0.6262], ["Nb", 0.3413, 0.502, 0.6475], ["N", 0.3337, 0.6818, 0.9636], ["O", 0.009, 0.7379, 0.6865], ["Nb", 0.9901, 0.5923, 0.8742], ["O", 0.1513, 0.3326, 0.9656], ["O", 0.8701, 0.8746, 0.6743], ["O", 0.0199, 0.5242, 0.9663], ["O", 0.626, 0.495, 0.9115], ["O", 0.4273, 0.4541, 0.7924], ["O", 0.9951, 0.4827, 0.6249], ["O", 0.6808, 0.3192, 0.9649], ["N", 0.1464, 0.7057, 0.7967], ["O", 0.3383, 0.1672, 0.6249], ["O", 0.8028, 0.4192, 0.88], ["O", 0.6703, 0.3487, 0.6251], ["Nb", 0.1863, 0.0592, 0.8092], ["O", 0.1682, 0.1091, 0.8457], ["O", 0.8017, 0.6704, 0.963], ["O", 0.4256, 0.5471, 0.7404], ["O", 0.149, 0.4254, 0.7851], ["O", 0.1623, 0.3774, 0.7313], ["Nb", 0.3712, 0.0568, 0.6538], ["N", 0.3586, 0.6752, 0.6279], ["Nb", 0.9874, 0.8217, 0.6503], ["Nb", 0.9686, 0.6972, 0.8139], ["O", 0.3649, 0.9002, 0.6763], ["O", 0.03, 0.0605, 0.7276], ["O", 0.646, 0.8116, 0.9662], ["O", 0.6694, 0.8647, 0.6264], ["O", 0.8753, 0.271, 0.9228], ["Nb", 0.6018, 0.34, 0.8868], ["N", 0.5532, 0.712, 0.9141], ["O", 0.3395, 0.8292, 0.9181], ["O", 0.3413, 0.4101, 0.6828], ["O", 0.824, 0.1563, 0.968], ["N", 0.8351, 0.3705, 0.6778], ["Nb", 0.002, 0.2057, 0.9404], ["O", 0.8366, 0.079, 0.7988], ["N", 0.6634, 0.9697, 0.6773], ["O", 0.1549, 0.4882, 0.6737], ["Er", 0.4434, 0.6994, 0.8679], ["Nb", 0.6046, 0.6063, 0.8075], ["Nb", 0.3091, 0.5382, 0.7095], ["O", 0.1869, 0.839, 0.9629], ["Nb", 0.8722, 0.6602, 0.716], ["O", 0.7689, 0.5801, 0.8038], ["Nb", 0.1651, 0.6396, 0.9393], ["Nb", 0.1996, 0.0749, 0.7186], ["O", 0.2546, 0.6785, 0.7227], ["Nb", 0.1521, 0.3765, 0.883], ["Nb", 0.1866, 0.7512, 0.7515]]}, "structure_after_r2scan": {"lattice_angstrom": [[9.228, 5.328, 0.0], [-9.228, 5.328, 0.0], [0.0, 0.0, 46.413]], "sites_fractional": [["Si", 0.0002, 0.4984, 0.5906], ["Si", 0.1674, 0.838, 0.591], ["Si", 0.9982, 0.9982, 0.5905], ["Si", 0.1667, 0.3351, 0.5895], ["Si", 0.3376, 0.6684, 0.5909], ["Si", 0.3342, 0.1671, 0.5898], ["Si", 0.5, 0.4987, 0.5896], ["Si", 0.6666, 0.838, 0.5909], ["Si", 0.4979, 0.9997, 0.5906], ["Si", 0.668, 0.3359, 0.5904], ["Si", 0.8357, 0.6666, 0.5912], ["Si", 0.8364, 0.1685, 0.5906], ["C", 0.1679, 0.6689, 0.5786], ["C", 0.333, 0.0007, 0.5763], ["C", 0.1661, 0.1669, 0.5776], ["C", 0.3341, 0.5003, 0.5762], ["C", 0.5009, 0.8353, 0.5766], ["C", 0.5011, 0.3336, 0.5766], ["C", 0.6676, 0.6686, 0.5784], ["C", 0.834, 0.0013, 0.5769], ["C", 0.6677, 0.1678, 0.5781], ["C", 0.8346, 0.5005, 0.577], ["C", 0.0005, 0.8339, 0.5767], ["C", 0.0007, 0.3337, 0.5763], ["Si", 0.1669, 0.6673, 0.5369], ["Si", 0.333, 0.9997, 0.5361], ["Si", 0.1663, 0.1664, 0.5365], ["Si", 0.3334, 0.5001, 0.536], ["Si", 0.5, 0.8336, 0.5363], ["Si", 0.5002, 0.3332, 0.5361], ["Si", 0.6669, 0.6672, 0.5368], ["Si", 0.8333, 0.0001, 0.5363], ["Si", 0.6668, 0.1667, 0.5367], ["Si", 0.8336, 0.5001, 0.5364], ["Si", 0.0001, 0.8333, 0.5363], ["Si", 0.9999, 0.3332, 0.536], ["C", 0.1667, 0.5, 0.5228], ["C", 0.3333, 0.8333, 0.5228], ["C", 0.1667, 1.0, 0.5228], ["C", 0.3333, 0.3333, 0.5228], ["C", 0.5, 0.6667, 0.5228], ["C", 0.5, 0.1667, 0.5228], ["C", 0.6667, 0.5, 0.5228], ["C", 0.8333, 0.8333, 0.5228], ["C", 0.6667, 1.0, 0.5228], ["C", 0.8333, 0.3333, 0.5228], ["C", 0.0, 0.6667, 0.5228], ["C", 0.0, 0.1667, 0.5228], ["Si", 0.1667, 0.5, 0.4819], ["Si", 0.3333, 0.8333, 0.4819], ["Si", 0.1667, 1.0, 0.4819], ["Si", 0.3333, 0.3333, 0.4819], ["Si", 0.5, 0.6667, 0.4819], ["Si", 0.5, 0.1667, 0.4819], ["Si", 0.6667, 0.5, 0.4819], ["Si", 0.8333, 0.8333, 0.4819], ["Si", 0.6667, 1.0, 0.4819], ["Si", 0.8333, 0.3333, 0.4819], ["Si", 0.0, 0.6667, 0.4819], ["Si", 0.0, 0.1667, 0.4819], ["C", 0.1667, 0.6667, 0.4684], ["C", 0.3333, 0.0, 0.4684], ["C", 0.1667, 0.1667, 0.4684], ["C", 0.3333, 0.5, 0.4684], ["C", 0.5, 0.8333, 0.4684], ["C", 0.5, 0.3333, 0.4684], ["C", 0.6667, 0.6667, 0.4684], ["C", 0.8333, 0.0, 0.4684], ["C", 0.6667, 0.1667, 0.4684], ["C", 0.8333, 0.5, 0.4684], ["C", 0.0, 0.8333, 0.4684], ["C", 0.0, 0.3333, 0.4684], ["Si", 0.1667, 0.6667, 0.4277], ["Si", 0.3333, 0.0, 0.4277], ["Si", 0.1667, 0.1667, 0.4277], ["Si", 0.3333, 0.5, 0.4277], ["Si", 0.5, 0.8333, 0.4277], ["Si", 0.5, 0.3333, 0.4277], ["Si", 0.6667, 0.6667, 0.4277], ["Si", 0.8333, 0.0, 0.4277], ["Si", 0.6667, 0.1667, 0.4277], ["Si", 0.8333, 0.5, 0.4277], ["Si", 0.0, 0.8333, 0.4277], ["Si", 0.0, 0.3333, 0.4277], ["C", 1.0, 0.5, 0.4143], ["C", 0.1667, 0.8333, 0.4143], ["C", 0.0, 0.0, 0.4143], ["C", 0.1667, 0.3333, 0.4143], ["C", 0.3333, 0.6667, 0.4143], ["C", 0.3333, 0.1667, 0.4143], ["C", 0.5, 0.5, 0.4143], ["C", 0.6667, 0.8333, 0.4143], ["C", 0.5, 1.0, 0.4143], ["C", 0.6667, 0.3333, 0.4143], ["C", 0.8333, 0.6667, 0.4143], ["C", 0.8333, 0.1667, 0.4143], ["Si", 1.0, 0.5, 0.3735], ["Si", 0.1667, 0.8333, 0.3735], ["Si", 0.0, 0.0, 0.3735], ["Si", 0.1667, 0.3333, 0.3735], ["Si", 0.3333, 0.6667, 0.3735], ["Si", 0.3333, 0.1667, 0.3735], ["Si", 0.5, 0.5, 0.3735], ["Si", 0.6667, 0.8333, 0.3735], ["Si", 0.5, 1.0, 0.3735], ["Si", 0.6667, 0.3333, 0.3735], ["Si", 0.8333, 0.6667, 0.3735], ["Si", 0.8333, 0.1667, 0.3735], ["C", 0.1667, 0.6667, 0.3599], ["C", 0.3333, 0.0, 0.3599], ["C", 0.1667, 0.1667, 0.3599], ["C", 0.3333, 0.5, 0.3599], ["C", 0.5, 0.8333, 0.3599], ["C", 0.5, 0.3333, 0.3599], ["C", 0.6667, 0.6667, 0.3599], ["C", 0.8333, 0.0, 0.3599], ["C", 0.6667, 0.1667, 0.3599], ["C", 0.8333, 0.5, 0.3599], ["C", 0.0, 0.8333, 0.3599], ["C", 0.0, 0.3333, 0.3599], ["H", 0.1667, 0.6667, 0.3368], ["H", 0.3333, 0.0, 0.3368], ["H", 0.1667, 0.1667, 0.3368], ["H", 0.3333, 0.5, 0.3368], ["H", 0.5, 0.8333, 0.3368], ["H", 0.5, 0.3333, 0.3368], ["H", 0.6667, 0.6667, 0.3368], ["H", 0.8333, 0.0, 0.3368], ["H", 0.6667, 0.1667, 0.3368], ["H", 0.8333, 0.5, 0.3368], ["H", 0.0, 0.8333, 0.3368], ["H", 0.0, 0.3333, 0.3368], ["Si", 0.0009, 0.5026, 0.0013], ["Si", 0.1698, 0.8339, 0.9984], ["Si", 0.9969, 0.0038, 0.9981], ["Si", 0.1643, 0.3327, 0.0009], ["Si", 0.3334, 0.6682, 0.0002], ["Si", 0.3316, 0.1619, 0.9991], ["Si", 0.4961, 0.4967, 0.0012], ["Si", 0.6627, 0.8292, 0.0013], ["Si", 0.5019, 0.0015, 0.9997], ["Si", 0.6692, 0.3312, 0.9995], ["Si", 0.8288, 0.6671, 0.9983], ["Si", 0.8288, 0.1621, 0.0027], ["C", 0.167, 0.6683, 0.0141], ["C", 0.3332, 0.9987, 0.0133], ["C", 0.1664, 0.1659, 0.0127], ["C", 0.3311, 0.4992, 0.0135], ["C", 0.4995, 0.834, 0.014], ["C", 0.4993, 0.3303, 0.0123], ["C", 0.6639, 0.6636, 0.0141], ["C", 0.831, 0.9959, 0.0142], ["C", 0.6654, 0.1663, 0.0147], ["C", 0.8326, 0.5021, 0.0126], ["C", 0.9997, 0.8349, 0.0104], ["C", 0.9977, 0.3329, 0.014], ["Si", 0.1671, 0.6676, 0.0543], ["Si", 0.3332, 0.9994, 0.054], ["Si", 0.1665, 0.166, 0.0538], ["Si", 0.3328, 0.5, 0.0544], ["Si", 0.4998, 0.8337, 0.0544], ["Si", 0.4998, 0.3322, 0.0538], ["Si", 0.6664, 0.666, 0.0545], ["Si", 0.8329, 0.9986, 0.0545], ["Si", 0.6659, 0.1663, 0.0547], ["Si", 0.833, 0.5006, 0.0538], ["Si", 0.0, 0.8338, 0.053], ["Si", 0.9997, 0.3335, 0.0546], ["C", 0.1667, 0.5, 0.0677], ["C", 0.3333, 0.8333, 0.0677], ["C", 0.1667, 1.0, 0.0677], ["C", 0.3333, 0.3333, 0.0677], ["C", 0.5, 0.6667, 0.0677], ["C", 0.5, 0.1667, 0.0677], ["C", 0.6667, 0.5, 0.0677], ["C", 0.8333, 0.8333, 0.0677], ["C", 0.6667, 1.0, 0.0677], ["C", 0.8333, 0.3333, 0.0677], ["C", 0.0, 0.6667, 0.0677], ["C", 0.0, 0.1667, 0.0677], ["Si", 0.1667, 0.5, 0.1085], ["Si", 0.3333, 0.8333, 0.1085], ["Si", 0.1667, 1.0, 0.1085], ["Si", 0.3333, 0.3333, 0.1085], ["Si", 0.5, 0.6667, 0.1085], ["Si", 0.5, 0.1667, 0.1085], ["Si", 0.6667, 0.5, 0.1085], ["Si", 0.8333, 0.8333, 0.1085], ["Si", 0.6667, 1.0, 0.1085], ["Si", 0.8333, 0.3333, 0.1085], ["Si", 0.0, 0.6667, 0.1085], ["Si", 0.0, 0.1667, 0.1085], ["C", 0.1667, 0.6667, 0.1221], ["C", 0.3333, 0.0, 0.1221], ["C", 0.1667, 0.1667, 0.1221], ["C", 0.3333, 0.5, 0.1221], ["C", 0.5, 0.8333, 0.1221], ["C", 0.5, 0.3333, 0.1221], ["C", 0.6667, 0.6667, 0.1221], ["C", 0.8333, 0.0, 0.1221], ["C", 0.6667, 0.1667, 0.1221], ["C", 0.8333, 0.5, 0.1221], ["C", 0.0, 0.8333, 0.1221], ["C", 0.0, 0.3333, 0.1221], ["Si", 0.1667, 0.6667, 0.1628], ["Si", 0.3333, 0.0, 0.1628], ["Si", 0.1667, 0.1667, 0.1628], ["Si", 0.3333, 0.5, 0.1628], ["Si", 0.5, 0.8333, 0.1628], ["Si", 0.5, 0.3333, 0.1628], ["Si", 0.6667, 0.6667, 0.1628], ["Si", 0.8333, 0.0, 0.1628], ["Si", 0.6667, 0.1667, 0.1628], ["Si", 0.8333, 0.5, 0.1628], ["Si", 0.0, 0.8333, 0.1628], ["Si", 0.0, 0.3333, 0.1628], ["C", 1.0, 0.5, 0.1762], ["C", 0.1667, 0.8333, 0.1762], ["C", 0.0, 0.0, 0.1762], ["C", 0.1667, 0.3333, 0.1762], ["C", 0.3333, 0.6667, 0.1762], ["C", 0.3333, 0.1667, 0.1762], ["C", 0.5, 0.5, 0.1762], ["C", 0.6667, 0.8333, 0.1762], ["C", 0.5, 1.0, 0.1762], ["C", 0.6667, 0.3333, 0.1762], ["C", 0.8333, 0.6667, 0.1762], ["C", 0.8333, 0.1667, 0.1762], ["Si", 1.0, 0.5, 0.217], ["Si", 0.1667, 0.8333, 0.217], ["Si", 0.0, 0.0, 0.217], ["Si", 0.1667, 0.3333, 0.217], ["Si", 0.3333, 0.6667, 0.217], ["Si", 0.3333, 0.1667, 0.217], ["Si", 0.5, 0.5, 0.217], ["Si", 0.6667, 0.8333, 0.217], ["Si", 0.5, 1.0, 0.217], ["Si", 0.6667, 0.3333, 0.217], ["Si", 0.8333, 0.6667, 0.217], ["Si", 0.8333, 0.1667, 0.217], ["C", 0.1667, 0.6667, 0.2306], ["C", 0.3333, 0.0, 0.2306], ["C", 0.1667, 0.1667, 0.2306], ["C", 0.3333, 0.5, 0.2306], ["C", 0.5, 0.8333, 0.2306], ["C", 0.5, 0.3333, 0.2306], ["C", 0.6667, 0.6667, 0.2306], ["C", 0.8333, 0.0, 0.2306], ["C", 0.6667, 0.1667, 0.2306], ["C", 0.8333, 0.5, 0.2306], ["C", 0.0, 0.8333, 0.2306], ["C", 0.0, 0.3333, 0.2306], ["H", 0.1667, 0.6667, 0.2536], ["H", 0.3333, 0.0, 0.2536], ["H", 0.1667, 0.1667, 0.2536], ["H", 0.3333, 0.5, 0.2536], ["H", 0.5, 0.8333, 0.2536], ["H", 0.5, 0.3333, 0.2536], ["H", 0.6667, 0.6667, 0.2536], ["H", 0.8333, 0.0, 0.2536], ["H", 0.6667, 0.1667, 0.2536], ["H", 0.8333, 0.5, 0.2536], ["H", 0.0, 0.8333, 0.2536], ["H", 0.0, 0.3333, 0.2536], ["N", 0.0657, 0.172, 0.9046], ["Nb", 0.6735, 0.3596, 0.6666], ["N", 0.2001, 0.8892, 0.7402], ["N", 0.6757, 0.7352, 0.7938], ["O", 0.1712, 0.3496, 0.6254], ["N", 0.5328, 0.8756, 0.8354], ["O", 0.1531, 0.4709, 0.9185], ["Nb", 0.824, 0.0037, 0.6562], ["N", 0.4774, 0.9898, 0.6274], ["N", 0.0087, 0.8536, 0.798], ["N", 0.8557, 0.6755, 0.628], ["O", 0.8524, 0.1729, 0.626], ["O", 0.3307, 0.9717, 0.8121], ["O", 0.9626, 0.4828, 0.8321], ["Nb", 0.4896, 0.8437, 0.6564], ["O", 0.8307, 0.9171, 0.8586], ["O", 0.444, 0.6622, 0.6782], ["Nb", 0.6812, 0.1763, 0.9371], ["Nb", 0.2876, 0.3413, 0.7611], ["O", 0.3294, 0.2178, 0.7368], ["O", 0.3261, 0.1407, 0.9636], ["N", 0.9975, 0.7312, 0.8541], ["Nb", 0.5112, 0.8349, 0.9373], ["O", 0.9862, 0.9844, 0.6259], ["O", 0.4068, 0.8184, 0.7705], ["Er", 0.8736, 0.9037, 0.7664], ["O", 0.5986, 0.6476, 0.8473], ["O", 0.9713, 0.179, 0.6731], ["O", 0.9831, 0.578, 0.7422], ["O", 0.4901, 0.4955, 0.9653], ["O", 0.1666, 0.8618, 0.627], ["O", 0.9893, 0.0319, 0.9629], ["O", 0.8243, 0.726, 0.7365], ["O", 0.1753, 0.5699, 0.8682], ["O", 0.1968, 0.9848, 0.9097], ["Nb", 0.9869, 0.3503, 0.6563], ["O", 0.5315, 0.3479, 0.8518], ["O", 0.0861, 0.3179, 0.8453], ["O", 0.045, 0.6605, 0.9105], ["N", 0.5203, 0.1706, 0.9125], ["Er", 0.0253, 0.958, 0.8789], ["O", 0.6895, 0.497, 0.6951], ["O", 0.3342, 0.6135, 0.8235], ["O", 0.1888, 0.0111, 0.6786], ["Nb", 0.1357, 0.476, 0.8182], ["Nb", 0.3355, 0.0159, 0.9347], ["O", 0.3435, 0.4378, 0.8798], ["Nb", 0.6303, 0.6214, 0.9398], ["Nb", 0.7142, 0.8808, 0.8262], ["O", 0.5043, 0.1863, 0.6764], ["Nb", 0.3726, 0.8154, 0.8082], ["O", 0.6575, 0.0012, 0.9181], ["O", 0.1893, 0.1593, 0.7852], ["N", 0.5154, 0.0107, 0.9624], ["O", 0.4861, 0.4839, 0.6251], ["Nb", 0.3421, 0.4976, 0.6469], ["N", 0.3354, 0.6788, 0.9634], ["O", 0.9951, 0.714, 0.686], ["Nb", 0.9958, 0.5753, 0.8739], ["O", 0.1505, 0.3274, 0.9654], ["O", 0.8643, 0.8679, 0.6736], ["O", 0.019, 0.5209, 0.9659], ["O", 0.6305, 0.4981, 0.9113], ["O", 0.433, 0.4237, 0.7928], ["O", 0.9964, 0.4788, 0.6254], ["O", 0.6826, 0.318, 0.9646], ["N", 0.1473, 0.6696, 0.7964], ["O", 0.3383, 0.1596, 0.625], ["O", 0.8007, 0.4135, 0.8809], ["O", 0.6684, 0.3465, 0.6258], ["Nb", 0.1842, 0.0231, 0.8099], ["O", 0.1666, 0.0747, 0.8464], ["O", 0.803, 0.6673, 0.9629], ["O", 0.4364, 0.517, 0.7407], ["O", 0.1516, 0.3922, 0.7856], ["O", 0.174, 0.3554, 0.731], ["Nb", 0.3588, 0.0351, 0.6526], ["N", 0.3599, 0.6674, 0.6274], ["Nb", 0.9844, 0.8173, 0.6509], ["Nb", 0.9692, 0.6661, 0.8136], ["O", 0.3536, 0.8781, 0.6752], ["O", 0.0231, 0.0232, 0.7312], ["O", 0.6468, 0.8078, 0.9657], ["O", 0.667, 0.8611, 0.6262], ["O", 0.876, 0.2668, 0.9227], ["Nb", 0.6031, 0.3454, 0.886], ["N", 0.5476, 0.7038, 0.9145], ["O", 0.3422, 0.8248, 0.9179], ["O", 0.3582, 0.4014, 0.6819], ["O", 0.8215, 0.1493, 0.9677], ["N", 0.8342, 0.3538, 0.6778], ["Nb", 0.9993, 0.1958, 0.9412], ["O", 0.8271, 0.0199, 0.7996], ["N", 0.6618, 0.9693, 0.6769], ["O", 0.1622, 0.4727, 0.6745], ["Er", 0.4377, 0.6733, 0.869], ["Nb", 0.6011, 0.558, 0.8123], ["Nb", 0.3251, 0.5155, 0.7094], ["O", 0.1889, 0.8356, 0.9628], ["Nb", 0.8684, 0.614, 0.7152], ["O", 0.7703, 0.5399, 0.8057], ["Nb", 0.1673, 0.6317, 0.9395], ["Nb", 0.1907, 0.0401, 0.7193], ["O", 0.2684, 0.655, 0.7232], ["Nb", 0.1533, 0.3594, 0.884], ["Nb", 0.1885, 0.7176, 0.7509]]}, "definitions": "The barrier for holes is the channel's valence edge less the insulator's, and that for electrons is the insulator's conduction edge less the channel's. By our own rule, the glass's valence edge passes over one filled level for every 20 anions, which in oxides usually puts it 0.2 to 0.7 eV under the highest, and with nitrogen can put it further. Its conduction edge passes over up to as many empty levels that are spread over fewer than ten atoms.", "run_times": ["r²SCAN and HSE06 on the channel's crystal in our DFT code (8 atoms): 8 s on 16 vCPUs (Intel Xeon).", "melt, quench and vibrations of the glass with PET-MAD, 6 runs (102 atoms): 1,256 to 2,113 s each on 4 vCPUs (AMD EPYC).", "r²SCAN relaxation of the glass in our DFT code, 6 runs (102 atoms): 345 to 819 s each on 16 vCPUs (Intel Xeon).", "levels of the glass in our DFT code, once with HSE06 and twice with dielectric-dependent PBE0, 6 runs (102 atoms): 449 to 739 s each on 16 vCPUs (Intel Xeon).", "melt and quench of the insulator on the channel with PET-MAD, 10 runs (274 atoms): 526 to 1,353 s each on 16 vCPUs (AMD EPYC, Intel Xeon).", "r²SCAN relaxation of the stack in our DFT code, 10 runs (370 atoms): 293 to 1,108 s each on 16 vCPUs (Intel Xeon)."]}